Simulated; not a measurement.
{"formula": "V3SBr4Cl3", "space_group": "Cm", "property": "effective masses", "method": {"name": "r²SCAN+U+rVV10 without spin–orbit coupling or phonons, as the bare bands' conductivity masses, averaged over each edge's carriers at 300 K", "program": "The DFT code and BoltzTraP2 26.3.1"}, "notes": ["The layers lie in the ab plane.", "A carrier's mass is the harmonic mean over directions.", "The distance to the next band is the least at one k-point, among the states within 0.1 eV of the edge.", "The moments are held in their order, which a real crystal may have lost at 300 K. Another order, even of nearly the same energy, can halve or double a heavy mass.", "Values are capped at 50 mₑ. A heavier mass is only rough, and the interpolation's noise can make it far too light.", "These masses can depend strongly on the U, and with the same U two codes differed by a quarter in one of our tests. Real carriers in such a crystal may hop as small polarons, which are left out.", "The remaining notes are on the crystal's structure and ground state.", "In our tests on five chlorides and bromides, the gap in r²SCAN with a U was up to 1.5 eV too narrow.", "r²SCAN+U+rVV10 can choose the wrong magnetic order, or give one to a crystal that really has none.", "With a U, an order of the d orbitals can distort a crystal far more than it really does."], "caution": "Some of these results are doubtful; see the notes after them.", "structure": {"cell": {"a": 12.532, "b": 7.119, "c": 5.939, "beta": 90.53}, "sites": [["V", "2a", 0, 0, 0], ["V", "4b", 0.2366, 0.232, 0.9937], ["S", "2a", 0.1586, 0, 0.7663], ["Br", "2a", 0.6571, 0, 0.7635], ["Br", "2a", 0.8243, 0, 0.2477], ["Br", "4b", 0.4086, 0.2507, 0.766], ["Cl", "2a", 0.3149, 0, 0.2341], ["Cl", "4b", 0.0792, 0.2359, 0.2282]], "relaxed_in": "r²SCAN+U+rVV10 (U = 1 eV on V)", "starting_structure": "a calculated one, made by putting other elements into a structure from the Materials Project or the Crystallography Open Database and relaxing it with the learned potential PET-OMat"}, "values": {"electron_mass_mₑ": 14, "electron_masses_by_direction_mₑ": {"along c": 6.0, "along b": 24, "along a": "over 50"}, "electron_mass_within_layers_mₑ": 47, "electron_density_of_states_mass_mₑ": 10, "effective_density_of_conduction_states_at_300_K_per_cm3": 7.9e+20, "distance_to_the_next_conduction_band_of_its_spin_eV": 0.01, "hole_mass_mₑ": 8.3, "hole_masses_by_direction_mₑ": {"along c": 4.1, "along b": 11, "normal to the bc plane": 33}, "hole_mass_within_layers_mₑ": 17, "hole_density_of_states_mass_mₑ": 5.8, "effective_density_of_valence_states_at_300_K_per_cm3": 3.5e+20, "distance_to_the_next_valence_band_of_its_spin_eV": 0.01}, "ground_state": {"method": "r²SCAN+U+rVV10", "program": "dft", "energy_above_hull_meV_per_atom": 34, "magnetic_order": "antiferromagnetic"}, "notes_on_the_results": {"notes": ["Electrons: 6.04 mₑ along c, 24.0 along b and 870 along a, with a harmonic mean of 14.4. Within the layers the mass runs from 24.0 mₑ along b to 860 along a, with a harmonic mean of 46.7, or 32.4 with the heavier counted as 50. Their density-of-states mass, with all bands and valleys, is 9.95 mₑ. At the edge's own wavevector, the next band of its spin lies 0.12 eV higher. Among the states within 0.1 eV of the edge, that vertical distance falls to about 0.01 eV.", "The gap of these bands, 1.15 eV, is well under HSE06's, 2.38, but HSE06 can overstate the gaps of such compounds, so either may be the nearer.", "The magnetic cell is twice as large as the crystal's primitive cell. That folds the bands, so the next band can be the same one, brought from another wavevector.", "The remaining notes are on the crystal's structure and ground state.", "The crystal's relaxation began in space group P3m1 with 11 atoms in the primitive cell, and didn't keep that symmetry."], "on_the_method": {"known_error": "We have no test on magnets or on bands as narrow as its electrons' and holes', whose masses depend strongly on the functional and the U, and whose real carriers often hop as small polarons."}}, "run_times": {"this_property": ["r²SCAN+U+rVV10 single point with band energies, 4 runs (22 atoms, 96 k-points, spin-polarised): from 88 s (bands at 248 k-points) to 6.6 min (bands at 320 k-points) on 16 vCPUs, summing to 14 min.", "BoltzTraP2, band interpolation and Boltzmann transport (22 atoms, 18 bands, 274 irreducible k-points): 4 s on 4 vCPUs (AMD EPYC).", "Together these used 3.8 vCPU-hours."]}}